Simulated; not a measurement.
{"formula": "Sr4Ta2O9", "space_group": "P6_3/m", "property": "orbital make-up of the electronic states", "method": {"name": "r²SCAN, with Löwdin's projections of the states", "program": "our DFT code", "known_error": "In our tests on 61 crystals, our DFT code and VASP agreed within 0.05 eV on a centre and 1 point on a share nine times in ten, but another choice of orbitals often changes a share by 10 to 60% of itself, and typically moves a centre by 0.1 eV, or by 0.3 for an early metal's d and 0.7 for a metal's p."}, "notes": ["Our DFT code projects the states on free atoms' orbitals, made orthogonal by Löwdin's method, and our own script averages over energy, so counts and shares are approximate.", "A shell's centre is the mean energy of the middle 80% of its filled states, over all its element's atoms, and its marks are the means around their 10% and 90% points. Its count includes its share of the bonds, so a formally empty shell has one too.", "What a shell has below the lowest energy that is counted, as in the 2s bands of N, O and F, is left out, so its count can be short.", "Energies are from the valence-band top, and states are counted down to −12 eV. A shell may have gaps between its marks, so its centre is a mean and needn't be a level. Weight in a distant band can pull a mark far out, and the centre too.", "The shares of the highest filled and the lowest empty state are means over any states that are degenerate with them. Those within 0.3 eV can differ, since a flatter band nearby can outweigh that state.", "The rest of the states lies in shells that aren't named, such as most elements' outer s, or in no orbital, as between the atoms. Most metals' empty p shells aren't projected on, so their neighbours' counts and shares take in part of that weight.", "The empty d shell of Sr is projected on for the shares, and not for the counts.", "The d shell of Sr is wide enough to take in part of the neighbours' states, so its weight in the filled states can be too high.", "These states are calculated without spin–orbit coupling, which would split Ta 5d.", "The remaining notes are on the crystal's structure and ground state.", "In a wide-gap oxide of Ti, V, Nb, Ta, Mo or W, the gap in r²SCAN is typically 0 to 15% below the measured edge of absorption, by our tests."], "values": {"filled_shells": {"Ta 5d": {"electrons_per_atom": 2.4, "centre_eV": -2.97, "lower_mark_eV": -3.6, "upper_mark_eV": -2.0}, "O 2p": {"electrons_per_atom": 5.1, "centre_eV": -1.58, "lower_mark_eV": -3.4, "upper_mark_eV": -0.3}}, "shares_within_0.3_eV_of_the_valence_band_top_percent": {"O 2p": 94, "Sr 4d": 3, "the rest": 2}, "shares_within_0.3_eV_of_the_conduction_band_bottom_percent": {"Ta 5d": 57, "O 2p": 22, "Sr 4d": 10, "the rest": 11}, "shares_of_the_highest_filled_state_percent": {"O 2p": 95, "Sr 4d": 2, "the rest": 2}, "shares_of_the_lowest_empty_state_percent": {"Ta 5d": 38, "O 2p": 17, "Sr 4d": 6, "the rest": 38}}, "structure": {"cell": {"a": 5.885, "c": 15.69}, "sites": [["Sr", "2a", 0, 0, 0.25], ["Sr", "2b", 0, 0, 0], ["Sr", "4f", "1/3", "2/3", 0.1375], ["Ta", "4f", "1/3", "2/3", 0.6548], ["O", "6h", 0.4495, 0.04, 0.25], ["O", "12i", 0.0823, 0.3506, 0.6029]], "relaxed_in": "r²SCAN", "starting_structure": "a calculated one from the Alexandria database"}, "ground_state": {"method": "r²SCAN", "program": "our DFT code", "energy_above_hull_meV_per_atom": 7, "magnetic_order": "none"}, "notes_on_the_results": {"notes": ["The remaining notes are on the crystal's structure and ground state.", "The crystal lies 7 meV per atom above another structure of this formula, one from Alexandria in space group P2_1/c."]}, "run_times": {"this_property": ["Our DFT code, r²SCAN single point with density of states, 2 runs (30 atoms, 75 k-points, 484-point k-mesh for the density of states): 35 to 44 s each on 16 vCPUs (AMD EPYC).", "Of these, the runs added for the analysis of the shells (methods run: r²SCAN) used 12 vCPU-minutes.", "Of these, the runs added for the analysis of the band edges (methods run: r²SCAN) used 9.3 vCPU-minutes.", "A calculation may also rest on runs that weren't added for it."]}}